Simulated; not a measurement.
{"formula": "ZrSiO4", "space_group": "I4_1/amd", "property": "a dopant's or impurity's charge states, levels and formation energy", "of": {"defect": "Mo on Si's site"}, "series": ["Guests on Si's site in ZrSiO4 (I4_1/amd)", "Mo on Si's site in different crystals"], "results": {"r²SCAN": {"method": {"name": "r²SCAN supercell at one k-point, searched from several starting structures in PBEsol, corrected for its size, and set against HSE06's band edges, with the energies of the states that are stable or nearly so from a larger supercell of 252 atoms", "program": "VASP 6.6.1 for the supercells and the alignment of the band edges, and our DFT code for the host's permittivities, gap in HSE06 and competing phases, with our own scripts for the search, the relaxations and the size correction", "known_error": "As it's run here, against 33 measured levels of 4d and 5d metals on a site (21 in Si or Ge), this method was 0.18 eV off on average, or 14% of the gap (35% at worst), and mostly too high, where guessing mid-gap is 26% off. Any that it didn't find in the gap (5) count as at its edge. That passed our mark. The tests of the method as it's run here weren't blind: the calculation, and our rules for which values count, were refined after results on those cases had been seen, though nothing was fitted to them. Formation energies were checked only for 8 interstitial 3d metals in Si, and were 0.43 eV (16%) from measured ones on average, and mostly too low.", "formation_energies": "They are VASP's, all lowered by 0.03 eV, which is our DFT code's difference from it on single points at a charge of +1, each with its own elements. That is because VASP's PAW files here are lighter."}, "values": {"host_band_gap_in_HSE06_eV": 6.45, "stable_charges": [2, 1, 0, -1, -3, -4], "transition_levels": [{"charges": "+2/+1", "above_valence_band_eV": 3.05, "below_conduction_band_eV": 3.4}, {"charges": "+1/0", "above_valence_band_eV": 3.81, "below_conduction_band_eV": 2.64}, {"charges": "0/-1", "above_valence_band_eV": 5.18, "below_conduction_band_eV": 1.27}, {"charges": "-1/-3", "above_valence_band_eV": 5.96, "below_conduction_band_eV": 0.49}, {"charges": "-3/-4", "above_valence_band_eV": 6.26, "below_conduction_band_eV": 0.18}], "formation_energy_with_fermi_level_at_valence_band_top_eV": {"+2": -4.16, "+1": -1.11, "0": 2.7, "-1": 7.88, "-2": 14.02, "-3": 19.79, "-4": 26.06}, "formation_energy_with_fermi_level_in_mid_gap_eV": 2.11, "growth_for_these_energies": {"favours_the_defect": "most", "chemical_potentials_from_elements_at_0_K_eV": {"Mo": -2.09, "Si": -5.06}, "in_equilibrium_with": ["solid MoO₂ from the Materials Project", "solid ZrO₂ from the Materials Project"]}, "unpaired_electrons": {"+2": 0, "+1": 1, "0": 2, "-1": 3, "-3": 1, "-4": 0}, "capture_of_a_carrier": {"charge_before": 2, "captures": "electron", "zero_phonon_line_eV": 3.4, "relaxation_energy_eV": 1.1, "mean_phonon_energy_meV": 86, "huang_rhys_factor": 12.7, "classical_barrier_to_nonradiative_capture_eV": 1.21, "emission_peak_if_radiative_eV": 2.3, "emission_width_at_300_K_eV": 0.75}}, "bader_charges": {"method": "Bader's partition of r²SCAN's density in our DFT code, on VASP's structures and spins, in units of e. They are usually much smaller than formal charges.", "by_the_cell's_charge": {"+2": {"guest": 2.77, "atom_that_it_replaces": 3.32, "nearest_neighbours": [{"element": "O", "count": 4, "mean_charge": -1.05, "in_the_perfect_crystal": -1.52}]}, "+1": {"guest": 2.48, "atom_that_it_replaces": 3.32, "nearest_neighbours": [{"element": "O", "count": 4, "mean_charge": -1.13, "in_the_perfect_crystal": -1.52}]}, "0": {"guest": 2.19, "atom_that_it_replaces": 3.32, "nearest_neighbours": [{"element": "O", "count": 4, "mean_charge": -1.19, "in_the_perfect_crystal": -1.52}]}, "−1": {"guest": 1.84, "atom_that_it_replaces": 3.32, "nearest_neighbours": [{"element": "O", "count": 4, "mean_charge": -1.24, "in_the_perfect_crystal": -1.52}]}, "−3": {"guest": 1.32, "atom_that_it_replaces": 3.32, "nearest_neighbours": [{"element": "O", "count": 4, "mean_charge": -1.29, "in_the_perfect_crystal": -1.52}]}, "−4": {"guest": 1.07, "atom_that_it_replaces": 3.32, "nearest_neighbours": [{"element": "O", "count": 4, "mean_charge": -1.3, "in_the_perfect_crystal": -1.52}]}}}, "second_code": {"method": "Our DFT code repeated the stable states in r²SCAN as single points on VASP's structures and spins, with its own PAW files and its own energies of the elements. It then searched each for a lower electronic state, with the spin free and the atoms held. The structures, the band edges, any change in a larger supercell and any hydrogen-like estimate are taken from the first calculation, so those aren't checked.", "levels_above_valence_band": {"(+2/+1)": {"VASP_eV": 3.05, "dft_eV": 3.02, "difference_as_percent_of_the_gap": -0.4}, "(+1/0)": {"VASP_eV": 3.81, "dft_eV": 3.78, "difference_as_percent_of_the_gap": -0.4}, "(0/−1)": {"VASP_eV": 5.18, "dft_eV": 5.15, "difference_as_percent_of_the_gap": -0.5}, "(−1/−3)": {"VASP_eV": 5.96, "dft_eV": 5.97, "difference_as_percent_of_the_gap": 0.3}, "(−3/−4)": {"VASP_eV": 6.26, "dft_eV": 6.25, "difference_as_percent_of_the_gap": -0.2}}, "formation_energy_from_the_elements_in_mid_gap": {"VASP_eV": 5.11, "dft_eV": 5.08, "difference_as_percent": -0.6}, "search_by_charge": {"+2": "It found no state more than 0.05 eV lower.", "+1": "It found no state more than 0.05 eV lower.", "0": "It found no state more than 0.05 eV lower.", "−1": "It found no state more than 0.05 eV lower.", "−3": "It found no state more than 0.05 eV lower.", "−4": "It found no state more than 0.05 eV lower."}}, "g0w0": {"method": "Our DFT code ran G₀W₀ from r²SCAN, without spin–orbit coupling, on the host's own cell, with a k-mesh of 3×3×3, and on the defect's closed shells, with the supercell's 96 sites and one k-point. A closed shell's quasiparticle gives the level with the atoms held, and our own code corrects that for the cell's size, taking its charge as a point. VASP's energy of the relaxation that follows is added where an electron leaves, and subtracted where one arrives. A level that takes several electrons at once is the mean of its steps. These levels weren't converged in the cell's size or checked against measurements, and a d or f level can depend strongly on the functional from which G₀W₀ starts.", "host's_gap_eV": 7.19, "levels": {"(+2/+1)": {"r²SCAN's_level_as_percent_of_HSE06's_gap": 47, "G₀W₀'s_level_above_its_valence_band_eV": 3.17, "as_percent_of_its_gap": 44, "steps": [{"from_charge": 2, "to_charge": 1, "G₀W₀'s_level_with_the_atoms_held_eV": 4.21, "r²SCAN's_relaxation_energy_eV": 1.1, "change_in_a_larger_supercell_eV": 0.05}]}, "(−3/−4)": {"r²SCAN's_level_as_percent_of_HSE06's_gap": 97, "G₀W₀'s_level_above_its_valence_band_eV": 6.72, "as_percent_of_its_gap": 93, "steps": [{"from_charge": -4, "to_charge": -3, "G₀W₀'s_level_with_the_atoms_held_eV": 5.95, "r²SCAN's_relaxation_energy_eV": 0.69, "change_in_a_larger_supercell_eV": 0.08}]}}}}, "HSE06": {"method": {"name": "HSE06 supercell at one k-point, with the atoms relaxed from where r²SCAN left them after a search in PBEsol, and also from where the other hybrid did, and corrected for its size, with r²SCAN's changes of energy in a larger supercell of 252 atoms", "program": "Our DFT code, after the semilocal runs in VASP 6.6.1, with our own scripts for the search, the relaxations and the size correction", "known_error": "As it's run here, against 33 measured levels of 4d and 5d metals on a site (21 in Si or Ge), this method was 0.12 eV off on average, or 10% of the gap (32% at worst), and mostly too high, where guessing mid-gap is 26% off. Any that it didn't find in the gap (6) count as at its edge. That passed our mark. The tests of the method as it's run here weren't blind: the calculation, and our rules for which values count, were refined after results on those cases had been seen, though nothing was fitted to them."}, "values": {"host_band_gap_eV": 6.46, "stable_charges": [2, 1, 0, -1, -3, -4], "transition_levels": [{"charges": "+2/+1", "above_valence_band_eV": 2.87, "below_conduction_band_eV": 3.59}, {"charges": "+1/0", "above_valence_band_eV": 3.65, "below_conduction_band_eV": 2.81}, {"charges": "0/-1", "above_valence_band_eV": 5.0, "below_conduction_band_eV": 1.46}, {"charges": "-1/-3", "above_valence_band_eV": 6.2, "below_conduction_band_eV": 0.26}, {"charges": "-3/-4", "above_valence_band_eV": 6.3, "below_conduction_band_eV": 0.16}], "capture_of_a_carrier": {"charge_before": 2, "captures": "electron", "zero_phonon_line_eV": 3.59, "relaxation_energy_eV": 1.19, "mean_phonon_energy_meV": 99, "huang_rhys_factor": 12.0, "classical_barrier_to_nonradiative_capture_eV": 1.21, "emission_peak_if_radiative_eV": 2.4, "emission_width_at_300_K_eV": 0.83}}}, "DD-RSH-CAM": {"method": {"name": "DD-RSH-CAM supercell at one k-point, with the atoms relaxed from where r²SCAN left them after a search in PBEsol, and also from where the other hybrid did, and corrected for its size, with r²SCAN's changes of energy in a larger supercell of 252 atoms", "program": "Our DFT code, after the semilocal runs in VASP 6.6.1, with our own scripts for the search, the relaxations and the size correction", "known_error": "As it's run here, against 31 measured levels of 4d and 5d metals on a site (21 in Si or Ge), this method was 0.17 eV off on average, or 13% of the gap (32% at worst), and mostly too high, where guessing mid-gap is 25% off. Any that it didn't find in the gap (6) count as at its edge. That passed our mark. It gave no value for 2 more. The tests of the method as it's run here weren't blind: the calculation, and our rules for which values count, were refined after results on those cases had been seen, though nothing was fitted to them."}, "values": {"host_band_gap_eV": 8.0, "stable_charges": [2, 1, 0, -1, -2, -4], "transition_levels": [{"charges": "+2/+1", "above_valence_band_eV": 3.62, "below_conduction_band_eV": 4.38}, {"charges": "+1/0", "above_valence_band_eV": 4.34, "below_conduction_band_eV": 3.66}, {"charges": "0/-1", "above_valence_band_eV": 5.83, "below_conduction_band_eV": 2.17}, {"charges": "-1/-2", "above_valence_band_eV": 7.41, "below_conduction_band_eV": 0.59}, {"charges": "-2/-4", "above_valence_band_eV": 7.55, "below_conduction_band_eV": 0.45}], "capture_of_a_carrier": {"charge_before": 0, "captures": "hole", "zero_phonon_line_eV": 4.34, "relaxation_energy_eV": 1.14, "mean_phonon_energy_meV": 97, "huang_rhys_factor": 11.8, "classical_barrier_to_nonradiative_capture_eV": 2.24, "emission_peak_if_radiative_eV": 3.2, "emission_width_at_300_K_eV": 0.8}}}}, "agreement": "The functionals r²SCAN, HSE06 and DD-RSH-CAM agree that this defect can turn positive (a donor level) or negative (an acceptor level), but not on its charges: in r²SCAN and HSE06 it is stable at a charge of +2, +1, 0, −1, −3 and −4; in DD-RSH-CAM at +2, +1, 0, −1, −2 and −4. A level counts here however deep it is, and needn't dope the crystal. Of the levels that can be compared, (0/−1) differs most: r²SCAN, HSE06 and DD-RSH-CAM put it 80%, 77% and 73% of the way up their gaps, and differ by 7% of the gap. These results aren't independent: the hybrids start from r²SCAN's structures and spins, or from each other's, and try no other charge, and r²SCAN takes HSE06's band edges. At a charge of −2 their spins differ, with a net moment of 2 μB in r²SCAN, 2 μB in HSE06 and 4 μB in DD-RSH-CAM.", "formation_energy_from_the_elements_in_mid_gap": {"about": "The guest comes from its element at 0 K, and any atom that it replaces returns to its own, so no compound limits their chemical potentials. The Fermi level is in the middle of HSE06's gap, and each method has its own lowest charge there. The elements have r²SCAN's structures and magnetic orders in each method, but for weak moments and moves worth under 0.05 eV, and any change that r²SCAN found in a larger supercell is added in each. Unless it's noted otherwise, the r²SCAN and rev-vdW-DF2 values are VASP's, shifted by our DFT code's difference from it on single points in r²SCAN. The HSE06 value comes from the same code and supercells as its levels, with no dispersion forces. The rev-vdW-DF2 value comes from single points in VASP on r²SCAN's structures and spins, at each charge within 0.5 eV of the lowest in r²SCAN. HSE06's and rev-vdW-DF2's formation energies haven't been checked against measurements. HSE06's value rests on elemental Mo, and a hybrid is poorly suited to a metal with partly filled d bands.", "r²SCAN": {"program": "VASP, shifted towards our DFT code", "charge": 1, "energy_eV": 5.08}, "HSE06": {"program": "our DFT code", "charge": 1, "energy_eV": 5.08, "by_charge_with_fermi_level_at_valence_band_top_eV": {"+2": -1.02, "+1": 1.85, "0": 5.5, "−1": 10.5, "−3": 22.89, "−4": 29.19}}, "rev-vdW-DF2": {"program": "VASP, shifted towards our DFT code", "charge": 1, "energy_eV": 5.08}, "agreement": {"on_the_sign": "they agree", "spread_eV": 0.0, "spread_as_percent_of_the_mean_size": 0}}, "explaining_quantities": {"about": "These are for the first supercell, and the charges that came out stable, except those whose energy is only an estimate. Each functional relaxes from the last one's structure, and stops once it's predicted to gain under 8 meV more (16 in r²SCAN, after its first step), so distances may be a few hundredths of an Å off its own minimum, or still the last one's. One k-point can split bonds that should be equal, by as much as 6% for a soft centre in a narrow gap, and so a splitting of that size doesn't show a real distortion. A guest's move off its site may be false too. Orbitals are Kohn–Sham ones at the supercell's one k-point, which misses the band edges, and count from that functional's own valence-band top with no correction for the cell's charge, so they aren't transition levels. The nearest atoms needn't all be bonded.", "host_band_edges_on_r²SCAN's_structure_with_the_mean_potentials_aligned": {"r²SCAN": {"valence_band_top_eV": 0.0, "conduction_band_bottom_eV": 5.23}, "HSE06": {"valence_band_top_eV": -0.82, "conduction_band_bottom_eV": 5.63}}, "host_static_permittivity_in_r²SCAN_principal_values": [11.9, 12.6, 12.6], "r²SCAN": {"moments_and_shares": "within VASP's atomic spheres", "nearest_atoms_of_the_replaced_atom_Å": {"O": [1.62, 1.62, 1.62, 1.62]}, "by_charge": {"+2": {"nearest_atoms_Å": {"O": [1.74, 1.74, 1.74, 1.74]}, "guest_off_its_site_Å": 0.0, "largest_move_of_a_host_atom_Å": 0.14, "the_cell's_moment_μB": 0, "highest_filled_orbital": {"eV": -0.06, "percent_on_the_guest": 0}, "lowest_empty_orbital": {"eV": 2.76, "percent_on_the_guest": 65}}, "+1": {"nearest_atoms_Å": {"O": [1.79, 1.79, 1.79, 1.79]}, "guest_off_its_site_Å": 0.0, "largest_move_of_a_host_atom_Å": 0.23, "the_cell's_moment_μB": 1, "moment_on_the_guest_μB": 0.73, "highest_filled_orbital": {"eV": 2.33, "percent_on_the_guest": 68}, "lowest_empty_orbital": {"eV": 3.27, "percent_on_the_guest": 67}}, "0": {"nearest_atoms_Å": {"O": [1.85, 1.85, 1.85, 1.85]}, "guest_off_its_site_Å": 0.0, "largest_move_of_a_host_atom_Å": 0.25, "the_cell's_moment_μB": 2, "moment_on_the_guest_μB": 1.49, "highest_filled_orbital": {"eV": 3.0, "percent_on_the_guest": 71}, "lowest_empty_orbital": {"eV": 4.47, "percent_on_the_guest": 68}}, "-1": {"nearest_atoms_Å": {"O": [1.91, 1.91, 1.91, 1.91]}, "guest_off_its_site_Å": 0.0, "largest_move_of_a_host_atom_Å": 0.35, "the_cell's_moment_μB": 3, "moment_on_the_guest_μB": 2.25, "highest_filled_orbital": {"eV": 4.06, "percent_on_the_guest": 72}, "lowest_empty_orbital": {"eV": 5.21, "percent_on_the_guest": 14}}, "-3": {"nearest_atoms_Å": {"O": [1.98, 2.04, 2.04, 2.13]}, "guest_off_its_site_Å": 0.68, "largest_move_of_a_host_atom_Å": 1.48, "the_cell's_moment_μB": 1, "moment_on_the_guest_μB": 1.03, "highest_filled_orbital": {"eV": 3.62, "percent_on_the_guest": 54}, "lowest_empty_orbital": {"eV": 4.83, "percent_on_the_guest": 56}}, "-4": {"nearest_atoms_Å": {"O": [1.98, 2.11, 2.11, 2.12]}, "guest_off_its_site_Å": 0.76, "largest_move_of_a_host_atom_Å": 1.46, "the_cell's_moment_μB": 0, "highest_filled_orbital": {"eV": 4.15, "percent_on_the_guest": 71}, "lowest_empty_orbital": {"eV": 5.15, "percent_on_the_guest": 4}}}}, "HSE06": {"moments_and_shares": "Hirshfeld's and Voronoi's, in our DFT code", "nearest_atoms_of_the_replaced_atom_Å": {"O": [1.62, 1.62, 1.62, 1.62]}, "by_charge": {"+2": {"nearest_atoms_Å": {"O": [1.73, 1.73, 1.73, 1.73]}, "guest_off_its_site_Å": 0.0, "largest_move_of_a_host_atom_Å": 0.14, "the_cell's_moment_μB": 0, "highest_filled_orbital": {"eV": -0.05, "percent_on_the_guest": 0}, "lowest_empty_orbital": {"eV": 4.08, "percent_on_the_guest": 52}}, "+1": {"nearest_atoms_Å": {"O": [1.78, 1.78, 1.78, 1.78]}, "guest_off_its_site_Å": 0.0, "largest_move_of_a_host_atom_Å": 0.21, "the_cell's_moment_μB": 1, "moment_on_the_guest_μB": 0.72, "highest_filled_orbital": {"eV": 2.38, "percent_on_the_guest": 55}, "lowest_empty_orbital": {"eV": 4.61, "percent_on_the_guest": 54}}, "0": {"nearest_atoms_Å": {"O": [1.84, 1.84, 1.84, 1.84]}, "guest_off_its_site_Å": 0.0, "largest_move_of_a_host_atom_Å": 0.24, "the_cell's_moment_μB": 2, "moment_on_the_guest_μB": 1.46, "highest_filled_orbital": {"eV": 3.09, "percent_on_the_guest": 58}, "lowest_empty_orbital": {"eV": 5.81, "percent_on_the_guest": 53}}, "-1": {"nearest_atoms_Å": {"O": [1.91, 1.91, 1.91, 1.91]}, "guest_off_its_site_Å": 0.0, "largest_move_of_a_host_atom_Å": 0.35, "the_cell's_moment_μB": 3, "moment_on_the_guest_μB": 2.27, "highest_filled_orbital": {"eV": 4.01, "percent_on_the_guest": 61}, "lowest_empty_orbital": {"eV": 6.38, "percent_on_the_guest": 12}}, "-3": {"nearest_atoms_Å": {"O": [1.98, 2.04, 2.04, 2.11]}, "guest_off_its_site_Å": 0.67, "largest_move_of_a_host_atom_Å": 1.46, "the_cell's_moment_μB": 1, "moment_on_the_guest_μB": 1.05, "highest_filled_orbital": {"eV": 4.0, "percent_on_the_guest": 45}, "lowest_empty_orbital": {"eV": 6.08, "percent_on_the_guest": 39}}, "-4": {"nearest_atoms_Å": {"O": [1.99, 2.12, 2.12, 2.13]}, "guest_off_its_site_Å": 0.75, "largest_move_of_a_host_atom_Å": 1.46, "the_cell's_moment_μB": 0, "highest_filled_orbital": {"eV": 4.45, "percent_on_the_guest": 62}, "lowest_empty_orbital": {"eV": 6.37, "percent_on_the_guest": 3}}}}, "DD-RSH-CAM": {"moments_and_shares": "Hirshfeld's and Voronoi's, in our DFT code", "nearest_atoms_of_the_replaced_atom_Å": {"O": [1.62, 1.62, 1.62, 1.62]}, "by_charge": {"+2": {"nearest_atoms_Å": {"O": [1.72, 1.72, 1.72, 1.72]}, "guest_off_its_site_Å": 0.0, "largest_move_of_a_host_atom_Å": 0.15, "the_cell's_moment_μB": 0, "highest_filled_orbital": {"eV": -0.04, "percent_on_the_guest": 0}, "lowest_empty_orbital": {"eV": 5.6, "percent_on_the_guest": 53}}, "+1": {"nearest_atoms_Å": {"O": [1.78, 1.78, 1.78, 1.78]}, "guest_off_its_site_Å": 0.0, "largest_move_of_a_host_atom_Å": 0.2, "the_cell's_moment_μB": 1, "moment_on_the_guest_μB": 0.73, "highest_filled_orbital": {"eV": 2.32, "percent_on_the_guest": 54}, "lowest_empty_orbital": {"eV": 6.07, "percent_on_the_guest": 54}}, "0": {"nearest_atoms_Å": {"O": [1.84, 1.84, 1.84, 1.84]}, "guest_off_its_site_Å": 0.0, "largest_move_of_a_host_atom_Å": 0.25, "the_cell's_moment_μB": 2, "moment_on_the_guest_μB": 1.51, "highest_filled_orbital": {"eV": 2.92, "percent_on_the_guest": 58}, "lowest_empty_orbital": {"eV": 7.28, "percent_on_the_guest": 54}}, "-1": {"nearest_atoms_Å": {"O": [1.92, 1.92, 1.92, 1.92]}, "guest_off_its_site_Å": 0.0, "largest_move_of_a_host_atom_Å": 0.36, "the_cell's_moment_μB": 3, "moment_on_the_guest_μB": 2.35, "highest_filled_orbital": {"eV": 4.12, "percent_on_the_guest": 62}, "lowest_empty_orbital": {"eV": 7.95, "percent_on_the_guest": 10}}, "-2": {"nearest_atoms_Å": {"O": [1.91, 1.97, 1.98, 2.18]}, "guest_off_its_site_Å": 0.43, "largest_move_of_a_host_atom_Å": 0.58, "the_cell's_moment_μB": 4, "moment_on_the_guest_μB": 2.98, "highest_filled_orbital": {"eV": 5.32, "percent_on_the_guest": 52}, "lowest_empty_orbital": {"eV": 7.97, "percent_on_the_guest": 2}}, "-4": {"nearest_atoms_Å": {"O": [1.99, 2.1, 2.11, 2.14]}, "guest_off_its_site_Å": 0.68, "largest_move_of_a_host_atom_Å": 1.45, "the_cell's_moment_μB": 0, "moment_on_the_guest_μB": 0.1, "highest_filled_orbital": {"eV": 4.85, "percent_on_the_guest": 49}, "lowest_empty_orbital": {"eV": 7.87, "percent_on_the_guest": 3}}}}}, "structure": {"host": {"relaxed_in": "r²SCAN", "relaxed_by": "our DFT code", "origin_choice": 2, "cell": {"a": 6.623, "c": 5.988}, "sites": [["Zr", "4a", 0, 0.75, 0.125], ["Si", "4b", 0, 0.25, 0.375], ["O", "16h", 0, 0.066, 0.1958]], "starting_structure": "a measured one from the Crystallography Open Database"}, "defect_in_r²SCAN": {"supercell_vectors_Å": [[6.623, -6.623, 5.988], [6.623, 6.623, 5.988], [-6.623, -6.623, 5.988]], "the_16_nearest_atoms_from_the_guest_by_charge_Å": {"+2": [["O", 0.0, 1.32, -1.13], ["O", 1.32, -0.01, 1.13], ["O", 0.0, -1.32, -1.14], ["O", -1.32, 0.0, 1.14], ["Zr", 0.0, 0.0, 3.13], ["Zr", 0.0, 0.0, -3.13], ["O", 0.0, 2.04, 2.52], ["O", 2.04, 0.0, -2.53], ["O", -2.04, 0.0, -2.53], ["O", 0.0, -2.04, 2.53], ["O", 1.21, -3.29, 0.41], ["O", -3.3, -1.21, -0.41], ["O", -1.21, -3.3, 0.41], ["O", -3.3, 1.22, -0.41], ["O", 3.3, 1.21, -0.41], ["O", -1.21, 3.3, 0.41]], "+1": [["O", 1.3, -0.15, 1.22], ["O", 0.14, -1.3, -1.23], ["O", -1.3, 0.14, 1.22], ["O", -0.14, 1.3, -1.22], ["Zr", 0.0, 0.0, 3.1], ["Zr", 0.0, 0.0, -3.1], ["O", 0.04, 2.07, 2.56], ["O", -2.07, -0.04, -2.56], ["O", 2.07, 0.04, -2.56], ["O", -0.04, -2.07, 2.57], ["O", 3.27, 1.21, -0.4], ["O", -3.27, -1.21, -0.4], ["O", -1.21, -3.27, 0.4], ["O", 1.21, 3.27, 0.4], ["O", 1.22, -3.3, 0.43], ["O", -3.3, 1.22, -0.43]], "0": [["O", 0.0, 1.31, -1.31], ["O", 1.31, -0.01, 1.31], ["O", 0.0, -1.31, -1.31], ["O", -1.31, 0.0, 1.31], ["Zr", 0.0, 0.0, 3.08], ["Zr", 0.0, 0.0, -3.08], ["O", 0.0, 2.09, 2.58], ["O", 2.09, 0.0, -2.58], ["O", -2.1, 0.0, -2.58], ["O", 0.0, -2.1, 2.58], ["O", 3.27, 1.21, -0.42], ["O", 1.21, 3.27, 0.42], ["O", -3.28, 1.21, -0.42], ["O", 1.22, -3.28, 0.42], ["O", -1.22, 3.27, 0.42], ["O", 3.27, -1.22, -0.42]], "-1": [["O", 1.29, -0.01, 1.41], ["O", 0.0, -1.29, -1.41], ["O", -1.29, 0.0, 1.41], ["O", 0.0, 1.29, -1.41], ["Zr", 0.0, 0.0, 3.09], ["Zr", 0.0, 0.0, -3.1], ["O", 0.0, 2.11, 2.61], ["O", 2.11, 0.0, -2.61], ["O", -2.12, 0.0, -2.61], ["O", 0.0, -2.12, 2.61], ["O", 3.25, 1.21, -0.42], ["O", 1.22, 3.25, 0.41], ["O", -1.22, 3.25, 0.41], ["O", -3.25, 1.21, -0.42], ["O", 3.25, -1.22, -0.42], ["O", 1.22, -3.25, 0.41]], "-3": [["O", -0.6, 1.13, -1.51], ["O", -0.35, -1.44, -1.39], ["O", -1.82, -0.22, 0.89], ["O", 0.47, -1.62, 1.31], ["O", 2.36, 0.87, -0.68], ["Zr", 2.42, -0.41, 1.24], ["Zr", -0.64, -0.35, 2.67], ["O", -0.6, 1.89, 2.29], ["O", 0.6, 3.03, 0.17], ["O", 2.73, -1.55, -0.75], ["Si", 2.7, -0.3, -1.77], ["Zr", -0.57, -0.21, -3.2], ["O", 1.55, -0.28, -2.91], ["Si", -0.62, 3.12, 1.24], ["Si", -0.45, -3.21, 1.28], ["O", 1.5, -0.22, 3.22]], "-4": [["O", -0.63, 1.1, -1.52], ["O", -1.91, -0.32, 0.83], ["O", -0.44, -1.48, -1.44], ["O", 0.37, -1.65, 1.28], ["O", 2.31, 0.83, -0.71], ["Zr", 2.28, -0.45, 1.16], ["Zr", -0.7, -0.36, 2.62], ["O", -0.68, 1.86, 2.27], ["O", 0.53, 3.0, 0.16], ["Si", 2.63, -0.36, -1.79], ["Zr", -0.64, -0.26, -3.19], ["O", 2.75, -1.63, -0.81], ["O", 1.49, -0.33, -2.93], ["Si", -0.7, 3.08, 1.22], ["Si", -0.52, -3.23, 1.25], ["O", 1.44, -0.27, 3.2]]}}}, "notes": {"on all the methods": ["Charges from +2 to −4 were calculated, in a supercell of 96 atoms whose images lie 11.1 Å apart. There, at one mean-value k-point, away from Γ, VASP relaxed 91 defect structures with PBEsol, and then, with r²SCAN, the best at each charge that the defect held. A relaxation stops, often at its first step in the second functional, once it is predicted to gain under 4 meV more in the first or 8 meV in the second (16 after its first step), and that gain is counted. One that runs out of steps may have up to 50 meV left. The size correction (after Kumagai and Oba) uses a static permittivity of 11.9 to 12.6 by axis. Of the structures in PBEsol, 52 began from random distortions, at charges of +2, +1, 0, −1, −2, −3 and −4. Where PBEsol left other forms near the best there, the lowest few were relaxed in r²SCAN too. Last, eight in PBEsol began from the best structure of a nearby charge. That stage found no clearly lower state that is counted. Since the first supercell's size can decide between close structures, two more of them, at charges of −3 and −4, were relaxed in r²SCAN in a larger one too. No clearly lower state came of that.", "Only the nearest neighbours are listed, so longer bonds may be left out.", "Every value leaves out spin–orbit coupling, which in r²SCAN hardly changes the host's gap.", "The host was relaxed with its symmetry kept. On a coarser k-mesh that both codes took, VASP's gap with the supercell's PAW files differs from our DFT code's in HSE06 by +0.007 eV (+0.1%), and in DD-RSH-CAM by +0.024 eV (+0.3%).", "DD-RSH-CAM's share of exact exchange comes from the electronic permittivity in r²SCAN, and wasn't made self-consistent. Fitted to the screening in the random-phase approximation on r²SCAN's bands, its inverse range is 1.47 Å⁻¹.", "The search can still miss a lower structure. In 91 settled defects of a random sample, twelve further random starting structures at each charge that they held lowered the least energy at some Fermi level by over 0.1 eV in 11, in r²SCAN's first supercell. The median of those falls was 0.4 eV (17% of the gap), and the largest 1.9 eV. Counting unstable charges too, 27 of 424 states fell by over 0.1 eV. This record's values include no such further random structures.", "To scale any error here, 0.1 eV is 1.6% of this crystal's gap in HSE06. The tests and other runs of ours that the methods' notes cite mostly used earlier builds of the programs."], "on r²SCAN": ["Aligned by the mean electrostatic potential, HSE06's valence-band top lies 0.82 eV below r²SCAN's, and its conduction-band bottom 0.40 eV above r²SCAN's, whose gap is 5.23 eV with the supercell's settings. Unless it is said below, a deep level stays put while those edges move, so its depth changes by that edge's shift.", "With r²SCAN, VASP also relaxed the states that are stable or nearly so in a larger supercell, of 252 atoms whose images lie 14.5 Å apart, and corrected them likewise. That changed their energies by −0.10 eV at +2, −0.05 eV at +1, −0.04 eV at 0, −0.04 eV at −1, +0.01 eV at −2, +0.12 eV at −3 and +0.19 eV at −4. The results include those changes, while the structures and the relaxation that follows a capture are the first cell's. Any other charge takes the change of the nearest one that was repeated. Counting from the valence-band top, the first cell alone gave (+2/+1) at 3.00 eV; (+1/0) at 3.79 eV; (0/−1) at 5.18 eV; (−1/−3) at 5.88 eV; (−3/−4) at 6.19 eV.", "The level (−1/−3) takes more than one electron at once (negative U), and there the charge −2 lies 0.19 eV higher.", "At a charge of +2, it has 4 O at 1.74 Å, where Si had 4 O at 1.62 Å. At a charge of +1, with one unpaired electron and 82% of the atoms' spin on one Mo, it has 4 O at 1.79 Å, where Si had 4 O at 1.62 Å. At a charge of 0, with two unpaired electrons and 83% of the atoms' spin on one Mo, it has 4 O at 1.85 Å, where Si had 4 O at 1.62 Å. At a charge of −1, with three unpaired electrons and 85% of the atoms' spin on one Mo, it has 4 O at 1.91 Å, where Si had 4 O at 1.62 Å. At a charge of −3, with one unpaired electron and 77% of the atoms' spin on one Mo, it has 4 O at 1.98 to 2.13 Å, where Si had 4 O at 1.62 Å, and lies 0.7 Å off the site, and one O atom has moved 1.5 Å off its site.", "At a charge of +2 the defect can capture an electron from the conduction-band bottom, which frees 3.40 eV. The atoms then move, by 1.8 amu^½ Å in mass-weighted distance, and give 1.10 eV to phonons, so the emission peaks at 2.30 eV. Of that relaxation, 0.33 eV is the correction for the cell's size, mostly for the ions' polarisation beyond it. The motion and its forces are only those within the cell. By the forces that set off that motion, the phonons' mean energy is 86 meV, and so the Huang–Rhys factor is 13. That makes the band 0.73 eV wide at half its height in the cold, and 0.75 eV at 300 K. The two states' parabolas cross 1.2 eV up, which is the classical barrier to capture without light. Any error in HSE06's gap passes into these energies. Stiff modes rule the phonons' mean energy, so the Huang–Rhys factor is a lower bound. This isn't the light of a transition within Mo's own d or f shells, which wasn't calculated. The electron is taken from its band's edge, though by this method it first traps itself in this crystal, by 0.57 eV, which would lower the zero-phonon line by as much. In our tests of an earlier version of this method in GaN, emission peaks were 0.15 to 0.9 eV too low, or 4 to 26% of its gap.", "Where Mo has a partly filled d or f shell, its levels are less sure, since r²SCAN misplaces such a shell. That near the conduction-band bottom, and at so high a charge, (−3/−4) may not lie in the gap at all, given the error of the correction for the cell's size.", "O₂ is taken as no richer than at 1000 K and 1 bar, and all else is at 0 K. With the Fermi level less than 2.08 eV above the valence-band top its energy is below zero, so it would form until it had pushed the Fermi level back.", "The size correction reaches 1.8 eV in the first supercell, so the energy at a charge of −4 is less sure. The level (−3/−4) lies inside r²SCAN's own conduction band, and would leave the gap if it moved with that edge to HSE06's. By this method, the last electron at a charge of −3 and −4 is bound hardly more deeply, if at all, than one that traps itself in the perfect crystal, which gains 0.57 eV with its self-interaction avoided. So it may belong or pass to the host, and those charges may not be stable. Its structure at a charge of −4 isn't described here, and may differ by bonds that are broken or made. HSE06 often makes so wide a gap too narrow, by a few tenths of an eV or, in the widest, by over 2 eV, so levels may lie further from one edge or both than is given, and one just inside the true gap may be missed. The edges' error also passes into the formation energies of charged states, and of those with a shallow or localised carrier.", "The chemical potentials rest on energies at 0 K in r²SCAN, by our DFT code, of the elements, the host and any competing phases, each relaxed within its symmetry and searched for lower magnetic states in small cells. Those phases were picked from lists of known and predicted crystals by earlier calculations and learned potentials' estimates, so one may have been missed. Unmeasured cells that seem to be only the host with a little of the guest weren't counted.", "The formation energy depends only on the difference between the two chemical potentials, and other pairs may give the same."], "on HSE06": ["Our DFT code then relaxed the perfect cell and nine of the defect's structures in HSE06, on the same lattice. The perfect cell's atoms moved by up to 0.01 Å, which gained 0.01 eV, and the defect's structures were given the same moves beforehand. The valence-band top and the gap of 6.46 eV are HSE06's by our DFT code for the crystal's own cell, whose atoms were relaxed likewise, but on a k-mesh and with its symmetry kept. That widened the gap by 0.01 eV.", "At each structure's end our DFT code searched for a lower electronic state, with the net spin free. The atoms were held in that search, so it can miss a state that is lower only once they have moved. For the states that count it found none more than 0.03 eV lower.", "At a charge of −4 the defect was also relaxed from the structure and spin that it has in DD-RSH-CAM, which gave no clearly lower state that it holds tightly.", "With r²SCAN, VASP also relaxed the states that are stable or nearly so in a larger supercell, of 252 atoms whose images lie 14.5 Å apart, and corrected them likewise. That changed their energies by −0.10 eV at +2, −0.05 eV at +1, −0.04 eV at 0, −0.04 eV at −1, +0.01 eV at −2, +0.12 eV at −3 and +0.19 eV at −4. HSE06 wasn't run in that cell, and its energies at those charges are given the same changes. Any other charge takes the change of the nearest one that was repeated.", "As the Fermi level rises through the gap, the defect's charge goes from +2 to +1, then 0, then −1, then −3, then −4. (+2/+1) lies 2.87 eV above the valence-band top and 3.59 eV below the conduction-band bottom. (+1/0) lies 3.65 eV above the valence-band top and 2.81 eV below the conduction-band bottom. (0/−1) lies 5.00 eV above the valence-band top and 1.46 eV below the conduction-band bottom. (−1/−3) lies 6.20 eV above the valence-band top and 0.26 eV below the conduction-band bottom. It takes more than one electron at once (negative U), and there the charge −2 lies 0.17 eV higher. (−3/−4) lies 6.30 eV above the valence-band top and 0.16 eV below the conduction-band bottom.", "Counting from the valence-band top, the study from r²SCAN's energies, in HSE06's gap of 6.45 eV on r²SCAN's structure, has (+2/+1) at 3.05 eV; (+1/0) at 3.81 eV; (0/−1) at 5.18 eV; (−1/−3) at 5.96 eV; (−3/−4) at 6.27 eV.", "At a charge of +2, it has 4 O at 1.73 Å, where Si had 4 O at 1.62 Å. At a charge of +1, with one unpaired electron and 72% of the atoms' spin on one Mo, it has 4 O at 1.78 Å, where Si had 4 O at 1.62 Å. At a charge of 0, with two unpaired electrons and 73% of the atoms' spin on one Mo, it has 4 O at 1.84 Å, where Si had 4 O at 1.62 Å. At a charge of −1, with three unpaired electrons and 76% of the atoms' spin on one Mo, it has 4 O at 1.91 Å, where Si had 4 O at 1.62 Å. At a charge of −3, with one unpaired electron and 69% of the atoms' spin on one Mo, it has 4 O at 1.98 to 2.11 Å, where Si had 4 O at 1.62 Å, and lies 0.7 Å off the site, and one O atom has moved 1.5 Å off its site.", "The defect's own relaxation in HSE06 gained 0.02 eV at +2, 0.01 eV at +1, 0.01 eV at 0, 0.01 eV at −1, 0.02 eV at −2, 0.02 eV at −3 and 0.04 eV at −4.", "At a charge of +2 the defect can capture an electron from the conduction-band bottom, which frees 3.59 eV. The atoms then move, by 1.8 amu^½ Å in mass-weighted distance, and give 1.19 eV to phonons, so the emission peaks at 2.40 eV. Of that relaxation, 0.33 eV is the correction for the cell's size, mostly for the ions' polarisation beyond it. The motion and its forces are only those within the cell. By the forces that set off that motion, the phonons' mean energy is 99 meV, and so the Huang–Rhys factor is 12. That makes the band 0.81 eV wide at half its height in the cold, and 0.83 eV at 300 K. The two states' parabolas cross 1.2 eV up, which is the classical barrier to capture without light. Any error in HSE06's gap passes into these energies. Stiff modes rule the phonons' mean energy, so the Huang–Rhys factor is a lower bound. This isn't the light of a transition within Mo's own d or f shells, which wasn't calculated. This hybrid's light, as it's calculated here, wasn't checked against measurement.", "Where Mo has a partly filled d or f shell, its levels are less sure, since its starting structures and spins come from semilocal functionals, and a hybrid too can misplace such a shell. That near the conduction-band bottom, and at so high a charge, (−1/−3) and (−3/−4) may not lie in the gap at all, given the error of the correction for the cell's size.", "In the study in r²SCAN, the last electron at a charge of −3 and −4 is bound hardly more deeply, if at all, than one that traps itself in the perfect crystal, which gains 0.57 eV with its self-interaction avoided. So it may belong or pass to the host, and those charges may not be stable. HSE06 often makes so wide a gap too narrow, by a few tenths of an eV or, in the widest, by over 2 eV, so levels may lie further from one edge or both than is given, and one just inside the true gap may be missed."], "on DD-RSH-CAM": ["Our DFT code then relaxed the perfect cell and nine of the defect's structures in DD-RSH-CAM, on the same lattice. The perfect cell's atoms moved by up to 0.01 Å, which gained 0.12 eV, and the defect's structures were given the same moves beforehand. The valence-band top and the gap of 8.00 eV are DD-RSH-CAM's by our DFT code for the crystal's own cell, whose atoms were relaxed likewise, but on a k-mesh and with its symmetry kept. That narrowed the gap by 0.01 eV. DD-RSH-CAM's share of exact exchange falls from 100% at short range to 26% at long range, which is the inverse of the crystal's electronic permittivity, and is half way between at 0.3 Å. Where a band edge is made of d levels whose shell isn't full, DD-RSH-CAM's gap can be far too wide: by 1 to 3 eV in the monoxides from MnO to NiO (Liu et al., 2020, J. Phys.: Condens. Matter 32, 015502). In our tests it is 0.7 eV too wide in TiO₂, whose shell is empty, and in LiCoO₂, whose cobalt has no moment, it is 6.5 eV where HSE06 gives 4.2.", "At each structure's end our DFT code searched for a lower electronic state, with the net spin free. The atoms were held in that search, so it can miss a state that is lower only once they have moved. At a charge of −4 the state that counts is that search's, with opposed moments and no net spin, and lies 0.07 eV below the state with no net spin from which the search began, which is part of its gain on relaxing.", "At a charge of −4 the defect was also relaxed from the structure and spin that it has in HSE06, which gave no clearly lower state that it holds tightly.", "With r²SCAN, VASP also relaxed the states that are stable or nearly so in a larger supercell, of 252 atoms whose images lie 14.5 Å apart, and corrected them likewise. That changed their energies by −0.10 eV at +2, −0.05 eV at +1, −0.04 eV at 0, −0.04 eV at −1, +0.01 eV at −2, +0.12 eV at −3 and +0.19 eV at −4. DD-RSH-CAM wasn't run in that cell, and its energies at those charges are given the same changes. Any other charge takes the change of the nearest one that was repeated.", "As the Fermi level rises through the gap, the defect's charge goes from +2 to +1, then 0, then −1, then −2, then −4. (+2/+1) lies 3.62 eV above the valence-band top and 4.38 eV below the conduction-band bottom. (+1/0) lies 4.34 eV above the valence-band top and 3.66 eV below the conduction-band bottom. (0/−1) lies 5.83 eV above the valence-band top and 2.17 eV below the conduction-band bottom. (−1/−2) lies 7.41 eV above the valence-band top and 0.59 eV below the conduction-band bottom. (−2/−4) lies 7.55 eV above the valence-band top and 0.45 eV below the conduction-band bottom. It takes more than one electron at once (negative U), and there the charge −3 lies 0.16 eV higher.", "Counting from the valence-band top, the study from r²SCAN's energies, in HSE06's gap of 6.4 eV, has (+2/+1) at 3.05 eV; (+1/0) at 3.81 eV; (0/−1) at 5.18 eV; (−1/−3) at 5.96 eV; (−3/−4) at 6.27 eV. That puts (+2/+1) 3.40 eV, (+1/0) 2.64 eV, (0/−1) 1.27 eV, (−1/−3) 0.49 eV and (−3/−4) 0.18 eV below HSE06's conduction-band bottom.", "At a charge of +2, it has 4 O at 1.72 Å, where Si had 4 O at 1.62 Å. At a charge of +1, with one unpaired electron and 74% of the atoms' spin on one Mo, it has 4 O at 1.78 Å, where Si had 4 O at 1.62 Å. At a charge of 0, with two unpaired electrons and 76% of the atoms' spin on one Mo, it has 4 O at 1.84 Å, where Si had 4 O at 1.62 Å. At a charge of −1, with three unpaired electrons and 78% of the atoms' spin on one Mo, it has 4 O at 1.92 Å, where Si had 4 O at 1.62 Å. At a charge of −2, with four unpaired electrons and 74% of the atoms' spin on one Mo, it has 4 O at 1.91 to 2.18 Å, where Si had 4 O at 1.62 Å, and lies 0.4 Å off the site.", "The defect's own relaxation in DD-RSH-CAM gained 0.05 eV at +2, 0.03 eV at +1, 0.01 eV at 0, 0.03 eV at −1, 0.12 eV at −2, 0.12 eV at −3 and 0.22 eV at −4.", "At a charge of 0 the defect can capture a hole from the valence-band top, which frees 4.34 eV. The atoms then move, by 1.7 amu^½ Å in mass-weighted distance, and give 1.14 eV to phonons, so the emission peaks at 3.20 eV. Of that relaxation, 0.36 eV is the correction for the cell's size, mostly for the ions' polarisation beyond it. The motion and its forces are only those within the cell. By the forces that set off that motion, the phonons' mean energy is 97 meV, and so the Huang–Rhys factor is 12. That makes the band 0.78 eV wide at half its height in the cold, and 0.80 eV at 300 K. The two states' parabolas cross 2.2 eV up, which is the classical barrier to capture without light. Any error in DD-RSH-CAM's gap passes into these energies. Stiff modes rule the phonons' mean energy, so the Huang–Rhys factor is a lower bound. This isn't the light of a transition within Mo's own d or f shells, which wasn't calculated. This hybrid's light, as it's calculated here, wasn't checked against measurement.", "Where Mo has a partly filled d or f shell, its levels are less sure, since its starting structures and spins come from semilocal functionals, and a hybrid too can misplace such a shell.", "In the study in r²SCAN, the last electron at a charge of −2 and −4 is bound hardly more deeply, if at all, than one that traps itself in the perfect crystal, which gains 0.57 eV with its self-interaction avoided. So it may belong or pass to the host, and those charges may not be stable."]}, "run_times": ["HSE06 single point, with a search for lower states, in our DFT code, 2 runs (96 atoms): 385 to 2,400 s each on 8 vCPUs (AMD EPYC, Intel Xeon).", "HSE06 relaxation, with a search for lower states, in our DFT code, 11 runs (96 atoms): 219 to 4,776 s each on 8 vCPUs (AMD EPYC, Intel Xeon).", "HSE06 band edges of the host in our DFT code (12 atoms): 14 s on 16 vCPUs (AMD EPYC).", "HSE06 relaxation of the host's own cell in our DFT code (12 atoms): 37 s on 8 vCPUs (Intel Xeon).", "HSE06 band edges of the host in our DFT code (12 atoms): 145 s on 8 vCPUs (Intel Xeon).", "DD-RSH-CAM single point, with a search for lower states, in our DFT code, 2 runs (96 atoms): 680 to 1,187 s each on 8 vCPUs (AMD EPYC, Intel Xeon).", "DD-RSH-CAM relaxation, with a search for lower states, in our DFT code, 10 runs (96 atoms): 500 to 9,001 s each on 8 vCPUs (AMD EPYC, Intel Xeon).", "DD-RSH-CAM band edges of the host in our DFT code (12 atoms): 18 s on 16 vCPUs (AMD EPYC).", "DD-RSH-CAM relaxation of the host's own cell in our DFT code (12 atoms): 68 s on 8 vCPUs (AMD EPYC).", "DD-RSH-CAM band edges of the host in our DFT code (12 atoms): 216 s on 8 vCPUs (Intel Xeon).", "HSE06 single point of a reference in our DFT code, 2 runs (1 to 2 atoms): 11 to 21 s each on 8 vCPUs (AMD EPYC).", "r²SCAN single point, with a search for lower states, in our DFT code, 7 runs (96 atoms): 43 to 613 s each on 8 vCPUs (AMD EPYC, Intel Xeon).", "r²SCAN single point of a reference in our DFT code, 2 runs (1 to 2 atoms): 3 to 4 s each on 8 vCPUs (AMD EPYC).", "G₀W₀ of the host in our DFT code (12 atoms): 8 s on 16 vCPUs (AMD EPYC).", "G₀W₀ of a doped supercell in our DFT code, 2 runs (96 atoms): 69 to 84 s each on 16 vCPUs (AMD EPYC)."]}